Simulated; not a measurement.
{"material": "amorphous HfAl₂O₅", "defect": "interstitial Na", "method": "These results are calculated by density functional theory, in the hybrid HSE06 unless a key names another functional. The film is modelled by 6 periodic cells, with no surface, which were chosen from 8 for a low energy and a wide gap. First the learned potential PET-MAD-S 1.6 quenched them from the melt at about 70 K/ps, with springs to keep hot anions from pairing. r²SCAN then aged each by keeping whichever of over 100 local disturbances lowered it, and r²SCAN+rVV10 relaxed it to zero stress. Plain r²SCAN then relaxed its atoms once more. Each site is a random hollow of a cell. The film only relaxes about the defect, and isn't melted or annealed with it, so an impurity that was there during growth may be bonded otherwise. The search can move the defect by a bond or more, and to another place at each charge. Our plane-wave PAW DFT code relaxed each charge at fixed volume and spin, first in r²SCAN (500 eV) from distorted starts and from the neighbouring charges' structures, and then in HSE06 (450 eV) from the best of those, at the k-point (¼, ¼, ¼), with Γ too for the band edges. Spin–orbit coupling and zero-point motion are left out. Charged cells have Kumagai and Oba's correction, and vertical levels that of Gake et al., both in our own code, with the film's dielectric constants from perturbation theory in r²SCAN, at Γ in one to three of its cells.", "known_error": "In our tests, mostly on vacancies, H and main-group guests in oxides and nitrides, a site's thermodynamic level in HSE06 moved by 0.05 eV in VASP at the same structures (root mean square), by 0.2 in a cell four times as large, and by 0.2 with 60% more starts, which moved a mean of six sites by 0.1. Most hardly moved, and a few by 1 eV or more. Those starts moved HSE06's vertical levels by 0.4 eV, and formation energies in both HSE06 and r²SCAN by 0.2, apart from two sites in Si₃N₄. Where we compared them, HSE06's gaps of such cells lay from about 1.5 eV under measured ones (SiO₂ and AlN) to about 1 over (Nb₂O₅), so whether a level near an edge is in a real film's gap isn't settled.", "check_against_measurements": "In HSE06, eleven vertical levels in amorphous oxides were 0.9 eV from measured absorption, photoemission and detrapping energies (root mean square), which misses our bar of 0.6, though an absorption also has the attraction that these leave out. The error in a change was 1.2 eV, against 2.1 for predicting none. HSE06's thermodynamic levels in two silicate glasses failed against redox potentials in melts: under 80% of pairs were in order, and changes were worse than predicting none. A melt compensates each charge and these cells don't, and the errors follow the defect's charge, by about 1 eV for each unit.", "definitions": "A level is the Fermi level at which two relaxed charges are equal in energy, whatever barrier lies between them. A vertical level keeps the atoms of its first charge, and has no attraction between electron and hole. Each method's edges are its own highest filled and lowest empty levels of the same cell with nothing added. They can be tail states, and they and the film's own traps can lie on the miscoordinated atoms that a fast quench leaves. U is the level at which a charge gains an electron less that at which it loses one. It is given only at sites where every carrier is on or beside the defect, and the spin on the Na changes in both steps with no bond between anions made or broken, so its mean needn't be the difference of the mean levels. A carrier counts as spread if under about half of it lies in a sphere of 15 atoms' volume. So small a cell can't hold a shallow, hydrogen-like state. A state with no unpaired electron is spin-restricted. Each method has its own state of each charge, which is the lowest that it found, except that one with a spread carrier has to be 0.7 eV lower to count, and one with a carrier trapped elsewhere 0.5 eV. Charges that weren't tried can be lower, as the film itself can trap further carriers. A bond is any contact within 0.45 Å of the covalent radii's sum that no third atom bridges at over 80°. Formation energies have the Fermi level at the method's own valence edge, and exchange atoms with bcc Na. They leave out what the glass itself gained, where undoing the defect shows a gain. If the Na held all the change, its formal valence would be the charge. An atom's spin or share is that in its Voronoi cell.", "charges_tried": ["+1", "0"], "site": "2 of 6", "place_angstrom": [3.08, 5.29, 1.6], "the_host_cells_atoms_by_number_of_bonds_in_r2scan": {"Al": {"4": 13, "5": 8, "6": 7}, "Hf": {"6": 6, "7": 7, "8": 1}, "O": {"2": 2, "3": 49, "4": 19}}, "structure_before_relaxing_made_from_the_r2scan_host": {"lattice_angstrom": [[10.732, -0.236, -0.228], [-0.23, 10.615, 0.02], [-0.227, 0.023, 10.949]], "positions_angstrom": {"Al1": [4.7, 9.43, 9.65], "Al2": [2.92, 1.14, 8.83], "Al3": [5.49, 3.4, 0.52], "Al4": [5.31, 6.59, 3.25], "Al5": [2.24, 4.52, 8.93], "Al6": [5.73, 9.26, 7.14], "Al7": [6.22, 8.2, 0.74], "Al8": [2.58, 7.55, 4.81], "Al9": [5.25, 9.54, 4.17], "Al10": [9.05, 7.23, 0.06], "Al11": [7.95, 2.32, 3.15], "Al12": [4.5, 2.11, 3.25], "Al13": [7.86, 7.38, 3.32], "Al14": [5.04, 6.18, 6.59], "Al15": [5.91, 1.43, 9.15], "Al16": [9.43, 2.27, 7.7], "Al17": [-0.6, 1.37, 5.15], "Al18": [4.65, 0.27, 1.13], "Al19": [2.67, 4.89, 3.55], "Al20": [5.08, 3.78, 8.22], "Al21": [10.55, 3.86, 3.59], "Al22": [0.62, 2.43, 10.45], "Al23": [8.09, 4.91, 1.52], "Al24": [1.06, 1.83, 2.57], "Al25": [8.66, 4.99, 9.36], "Al26": [5.43, 4.01, 4.84], "Al27": [6.66, 6.83, 8.88], "Al28": [0.74, 5.28, 6.14], "Hf29": [8.53, -0.19, 9.1], "Hf30": [0.55, 10.45, 7.16], "Hf31": [2.9, 3.01, 6.3], "Hf32": [6.69, 1.67, 5.87], "Hf33": [3.79, 6.57, 0.07], "Hf34": [2.6, 7.97, 8.03], "Hf35": [10.46, 7.96, 4.89], "Hf36": [9.47, 9.7, 1.72], "Hf37": [1.23, 9.52, 10.48], "Hf38": [2.37, 10.08, 3.18], "Hf39": [0.43, 5.35, 0.76], "Hf40": [8.85, 2.06, 0.38], "Hf41": [9.8, 7.6, 8.19], "Hf42": [8.47, 5.2, 6.17], "O43": [7.37, 1.32, 10.04], "O44": [5.61, 3.12, 9.79], "O45": [8.56, 1.0, 2.12], "O46": [9.34, 3.96, -0.15], "O47": [6.26, 10.12, 8.63], "O48": [1.96, 6.53, 0.77], "O49": [9.52, 6.05, 1.44], "O50": [4.96, 7.33, 1.59], "O51": [9.13, 8.64, 3.42], "O52": [10.24, 9.81, 8.72], "O53": [1.07, 6.51, 4.94], "O54": [5.51, 7.72, 10.0], "O55": [2.69, 1.59, 3.19], "O56": [4.2, 3.96, 3.42], "O57": [10.38, 6.22, 6.79], "O58": [1.9, 4.11, 4.96], "O59": [4.45, 4.78, 0.48], "O60": [4.18, 9.16, 7.9], "O61": [0.35, -0.11, 5.1], "O62": [10.02, 4.21, 5.24], "O63": [8.95, 3.92, 7.9], "O64": [4.89, 0.15, 2.99], "O65": [1.16, 4.1, 10.24], "O66": [5.64, 5.45, 8.22], "O67": [8.44, 1.53, 4.71], "O68": [5.61, 9.82, 0.44], "O69": [3.46, 6.46, 3.61], "O70": [-0.24, 8.7, 0.62], "O71": [7.01, 5.95, 2.56], "O72": [1.09, 4.65, 2.64], "O73": [3.33, 3.12, 8.55], "O74": [2.4, 1.25, 7.08], "O75": [1.44, 8.68, 6.45], "O76": [8.18, 8.29, 9.41], "O77": [8.15, 6.2, 7.97], "O78": [7.16, 3.35, 1.19], "O79": [6.3, 2.51, 3.73], "O80": [7.91, 8.2, 1.21], "O81": [7.03, 3.76, 5.82], "O82": [9.57, 8.8, 6.56], "O83": [0.73, 0.12, 2.37], "O84": [0.29, 2.5, 1.15], "O85": [4.73, 2.02, 1.36], "O86": [9.45, 0.06, -0.01], "O87": [5.92, 10.25, 5.67], "O88": [3.42, 6.95, 6.39], "O89": [2.99, 6.09, 9.05], "O90": [5.65, 2.14, 7.56], "O91": [9.93, 6.18, 9.88], "O92": [-0.16, 1.77, 6.82], "O93": [1.49, 4.33, 7.38], "O94": [4.53, 2.18, 5.2], "O95": [6.24, 8.18, 3.67], "O96": [9.89, 1.83, 9.33], "O97": [4.4, 0.63, 9.7], "O98": [8.98, 3.76, 2.75], "O99": [2.82, 10.04, 1.22], "O100": [1.99, 10.06, 8.61], "O101": [8.11, 1.12, 7.39], "O102": [6.15, 7.59, 7.14], "O103": [7.46, 5.95, 10.43], "O104": [1.76, 1.18, 10.21], "O105": [3.13, 8.56, 10.18], "O106": [1.31, 8.53, 3.74], "O107": [0.9, 7.92, 9.18], "O108": [0.13, 2.37, 3.92], "O109": [3.63, 9.02, 4.52], "O110": [5.69, 5.81, 4.9], "O111": [8.69, 6.62, 4.74], "O112": [4.43, 4.34, 6.48], "Na113": [3.08, 5.29, 1.6]}}, "gap_in_hse06_ev": 5.89, "gap_in_r2scan_ev": 4.81, "levels": [{"charges": "+1/0", "above_valence_edge_in_hse06_ev": 5.59, "below_conduction_edge_in_hse06_ev": 0.3, "above_valence_edge_in_r2scan_ev": 4.73}], "vertical_levels": [{"from_charge": "0", "to_charge": "+1", "above_valence_edge_in_hse06_ev": 3.24, "below_conduction_edge_in_hse06_ev": 2.65}], "states_in_hse06": [{"charge": "+1", "unpaired_electrons": 0, "lowest_of_the_charges_tried_at_fermi_levels": "below 5.59 eV", "formation_energy_in_r2scan_ev": -3.4, "correction_included_in_hse06_ev": 0.26, "bonds_of_the_added_Na": "O at 2.21, O at 2.29, O at 2.41, O at 2.61, O at 2.62, O at 2.64, O at 2.76 Å", "unpaired_electrons_tried_in_either_method": [0], "starts": {"HSE06": 2, "r²SCAN": 8}, "largest_force_ev_per_angstrom": 0.017, "relaxed_positions_of_atoms_that_moved_over_0.15_angstrom": {"Al3": [5.64, 3.42, 0.44], "Al13": [7.81, 7.41, 3.47], "Al19": [2.59, 5.01, 3.66], "Al23": [8.1, 4.92, 1.73], "Na113": [2.91, 3.4, 1.17]}}, {"charge": "0", "unpaired_electrons": 1, "carriers": "on or beside the defect", "lowest_of_the_charges_tried_at_fermi_levels": "above 5.59 eV", "formation_energy_in_r2scan_ev": 1.33, "bonds_of_the_added_Na": "O at 2.21, O at 2.22, O at 2.32, O at 2.45, Al at 2.94, Al at 3.29 Å", "atoms_with_most_spin": [{"atom": "Al24", "spin": 0.23, "from_the_added_atom_angstrom": 2.9, "bonds": "O at 1.76, O at 1.80, O at 1.82, O at 1.83, Na at 2.94 Å"}, {"atom": "Al19", "spin": 0.19, "from_the_added_atom_angstrom": 3.3, "bonds": "O at 1.79, O at 1.81, O at 1.86, O at 1.90, Na at 3.29 Å"}, {"atom": "Na113", "spin": 0.17}, {"atom": "O72", "spin": 0.1, "from_the_added_atom_angstrom": 3.5, "bonds": "Al at 1.77, Al at 1.90, Hf at 2.07 Å"}], "other_minima": [{"uncorrected_energy_over_this_in_hse06_ev": -0.16, "unpaired_electrons": 1, "carriers": "some trapped elsewhere in the film"}], "unpaired_electrons_tried_in_either_method": [1], "starts": {"HSE06": 3, "r²SCAN": 16}, "largest_force_ev_per_angstrom": 0.014, "relaxed_positions_of_atoms_that_moved_over_0.15_angstrom": {"Al3": [5.65, 3.42, 0.49], "Al11": [8.04, 2.21, 3.23], "Al19": [2.67, 4.74, 3.37], "Al23": [8.08, 4.89, 1.77], "Al24": [1.21, 1.94, 2.56], "O46": [9.42, 3.9, -0.26], "O48": [2.01, 6.39, 0.71], "O55": [2.78, 1.49, 3.38], "O56": [4.35, 3.93, 3.42], "O72": [0.9, 4.87, 2.7], "O79": [6.38, 2.19, 3.71], "Na113": [3.04, 3.07, 0.56]}}]}